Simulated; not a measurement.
{"formula": "YSc2MgAu4", "space_group": "R-3m", "property": "relaxed structure and formation energy", "method": {"name": "r²SCAN", "program": "our DFT code", "known_error": "On alloys and other crystals with few anions or none in our tests, it missed measured formation enthalpies by 0.05 eV per atom and volumes by 1.5% on average. Its competing phases and elements may have used any of our builds. Put on one zero, their energies agreed within 0.13 meV per atom in nine of ten, but about one magnetic run in fifty ended in another state."}, "notes": ["A learned potential took the relaxation's first steps, and DFT finished it. No distortion of lower symmetry was looked for, except any that an order of spins or orbitals brings, so the crystal may be unstable against one.", "The values with spin–orbit coupling rest on a further run, with no atom moved. All the others leave it out. In our tests on six compounds, our DFT code and VASP differed by 0.01 eV per atom on average in the coupling's effect on the formation energy.", "The hull is built from a list of measured and predicted phases of these elements, in the same method. Most of those were relaxed by a learned potential and then loosely by DFT, which in a few left the potential's cell as it was.", "In our tests the cohesive energies of 22 transition metals missed by 0.4 eV per atom on average, and a compound carries its elements' errors in proportion.", "The states at the Fermi level are averaged over about 0.1 eV.", "A label such as Au1 counts that element's sites, in the structure's order.", "Our list of phases has no other structure of this formula, so none was compared."], "values": {"formation_energy_eV_per_atom": -0.815, "energy_above_hull_meV_per_atom": 31, "cohesive_energy_eV_per_atom": 4.26, "band_gap_eV": 0.0, "states_at_fermi_level_per_eV_per_atom": 0.45, "unenhanced_sommerfeld_coefficient_mJ_per_K2_per_mol_of_atoms": 1.05, "density_g_per_cm3": 10.29, "volume_Å3_per_atom": 19.99, "magnetic_order": "none", "formation_energy_with_spin_orbit_eV_per_atom": -0.844, "band_gap_with_spin_orbit_eV": 0.0, "states_at_fermi_level_with_spin_orbit_per_eV_per_atom": 0.43, "dimensions_of_bonding": 3, "is_polar": false, "nearest_neighbours_Å": {"Mg–Au": 2.75, "Sc–Au": 2.86, "Y–Au": 3.04}, "neighbours": {"Y": "8 Au (2 at 3.04 and 6 at 3.05 Å) and 6 Sc at 3.53 Å", "Sc": "8 Au (7 at 2.86 to 2.94 and 1 at 3.57 Å), 3 Mg at 3.32 Å and 3 Y at 3.53 Å", "Mg": "8 Au (2 at 2.75 and 6 at 2.94 Å) and 6 Sc at 3.32 Å", "Au1": "4 Sc (3 at 2.86 and 1 at 2.94 Å), 3 Mg at 2.94 Å, 1 Y at 3.04 Å and 3 Au at 3.22 Å", "Au2": "1 Mg at 2.75 Å, 4 Sc (3 at 2.87 and 1 at 3.57 Å), 3 Y at 3.05 Å and 3 Au at 3.22 Å"}, "lowest_mixture_of_other_formulas": [{"formula": "Sc3MgAu4", "space_group": "R-3m", "share_of_atoms": 0.5, "formation_energy_eV_per_atom": -0.823, "structure_is_from": "Alexandria"}, {"formula": "YAu", "space_group": "Cmcm", "share_of_atoms": 0.25, "formation_energy_eV_per_atom": -0.957, "structure_is_from": "the Materials Project"}, {"formula": "ScMgAu2", "space_group": "Fm-3m", "share_of_atoms": 0.25, "formation_energy_eV_per_atom": -0.781, "structure_is_from": "the Materials Project"}], "energy_above_that_mixture_meV_per_atom": 31}, "structure": {"cell": {"a": 4.743, "c": 24.624}, "sites": [["Y", "3a", 0, 0, 0], ["Sc", "6c", 0, 0, 0.2431], ["Mg", "3b", 0, 0, 0.5], ["Au", "6c", 0, 0, 0.1236], ["Au", "6c", 0, 0, 0.3881]], "relaxed_in": "r²SCAN", "before_relaxation": {"source": "a calculated one from the Alexandria database", "space_group": "R-3m", "cell": {"a": 4.801, "c": 24.437}, "sites": [["Y", "3a", 0, 0, 0], ["Sc", "6c", 0, 0, 0.2442], ["Mg", "3b", 0, 0, 0.5], ["Au", "6c", 0, 0, 0.1246], ["Au", "6c", 0, 0, 0.385]]}}, "notes_on_the_results": {"notes": ["The formation energy is relative to hcp Y (ferromagnetic in r²SCAN, unlike the real metal; the moments lower that metal by about 40 meV per Y atom), hcp Sc (ferromagnetic in r²SCAN, unlike the real metal; the moments lower that metal by about 40 meV per Sc atom), hcp Mg and fcc Au.", "No lower state came from starting with parallel or opposed spins."]}, "run_times": {"relaxation_and_ground_state": ["The learned potential PET-MAD, first guess at the structure, which DFT may not use (8 atoms): 12 s on 4 vCPUs (AMD EPYC).", "Our DFT code, r²SCAN single point, 8 runs (8 atoms): from 8 s (242 k-points, light settings) to 17 s (242 k-points, spin-polarised, light settings) on 4 vCPUs (AMD EPYC), summing to 96 s.", "Our DFT code, r²SCAN single point, 4 runs (16 atoms, spin-polarised, light settings): from 9 s (121 k-points) to 20 s (128 k-points) on 16 vCPUs (AMD EPYC), summing to 56 s.", "Our DFT code, r²SCAN relaxation (8 atoms, 256 k-points, 5 steps): 17 s on 4 vCPUs (AMD EPYC).", "Our DFT code, r²SCAN single point with band energies (8 atoms, 338 k-points, bands at 154 k-points): 10 s on 16 vCPUs (AMD EPYC).", "Our DFT code, r²SCAN single point with density of states (8 atoms, 108 k-points, 864-point k-mesh for the density of states): 15 s on 4 vCPUs (AMD EPYC).", "Our DFT code, r²SCAN+SOC single point with density of states (8 atoms, 108 k-points, 864-point k-mesh for the density of states): 13 s on 16 vCPUs (AMD EPYC).", "Together these used 30 vCPU-minutes."]}}